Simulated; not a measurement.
{"formula": "LaNiRhAs2", "space_group": "P4/nmm", "property": "relaxed structure and formation energy", "method": {"name": "r²SCAN", "program": "dft", "known_error": "On compounds other than oxides and halides in our tests, it missed measured formation enthalpies by 0.06 eV per atom and volumes by 1.6% on average. Its competing phases and elements may have used any of our builds. Put on one zero, their energies agreed within 0.13 meV per atom in nine of ten, but about one magnetic run in fifty ended in another state."}, "notes": ["A learned potential took the relaxation's first steps, and DFT finished it. No distortion of lower symmetry was looked for, except any that an order of spins or orbitals brings, so the crystal may be unstable against one.", "In our tests the cohesive energies of 22 transition metals missed by 0.4 eV per atom on average, and a compound carries its elements' errors in proportion.", "The states at the Fermi level are averaged over about 0.1 eV.", "A label such as As1 counts that element's sites, in the structure's order.", "The formation energy is relative to double hcp La, ferromagnetic fcc Ni, fcc Rh and black As (not its usual form).", "Our list of phases has no other structure of this formula, so none was compared."], "caution": "Some of these results are doubtful; see the notes after them.", "structure": {"origin_choice": 2, "cell": {"a": 4.265, "c": 9.704}, "sites": [["La", "2c", 0.25, 0.25, 0.2564], ["Ni", "2c", 0.25, 0.25, 0.6115], ["Rh", "2a", 0.75, 0.25, 0], ["As", "2b", 0.75, 0.25, 0.5], ["As", "2c", 0.25, 0.25, 0.8575]], "relaxed_in": "r²SCAN", "before_relaxation": {"source": "a calculated one from the Open Quantum Materials Database", "space_group": "P4/nmm", "origin_choice": 2, "cell": {"a": 4.266, "c": 9.781}, "sites": [["La", "2c", 0.25, 0.25, 0.2554], ["Ni", "2c", 0.25, 0.25, 0.6141], ["Rh", "2a", 0.75, 0.25, 0], ["As", "2b", 0.75, 0.25, 0.5], ["As", "2c", 0.25, 0.25, 0.8571]]}}, "values": {"formation_energy_eV_per_atom": -1.009, "energy_above_hull_meV_per_atom": 0, "cohesive_energy_eV_per_atom": 4.96, "band_gap_eV": 0.0, "states_at_fermi_level_per_eV_per_atom": 0.27, "unenhanced_sommerfeld_coefficient_mJ_per_K2_per_mol_of_atoms": 0.65, "density_g_per_cm3": 8.47, "volume_Å3_per_atom": 17.65, "magnetic_order": "antiferromagnetic", "kind_of_order_is_decided_in_this_method": false, "net_moment_μB_per_formula_unit": 0.0, "dimensions_of_bonding": 3, "is_polar": false, "nearest_neighbours_Å": {"Ni–As": 2.39, "Rh–As": 2.54, "La–As": 3.18}, "neighbours": {"La": "8 As (4 at 3.18 and 4 at 3.21 Å), 5 Ni (4 at 3.28 and 1 at 3.45 Å) and 4 Rh at 3.28 Å [1 more As at 3.87 Å]", "Ni": "5 As at 2.39 Å and 5 La (4 at 3.28 and 1 at 3.45 Å) [distorted NiAs₅ square pyramid]", "Rh": "4 As at 2.54 Å, 4 Rh at 3.02 Å and 4 La at 3.28 Å [RhAs₄ tetrahedron, angles 107 to 114°]", "As1": "4 Ni at 2.39 Å and 4 La at 3.18 Å", "As2": "1 Ni at 2.39 Å, 4 Rh at 2.54 Å and 4 La at 3.21 Å"}, "shortest_distances_of_other_pairs_Å": {"Ni–Ni": 3.71}, "lowest_mixture_of_other_formulas": [{"formula": "LaNi2As2", "space_group": "Pnma", "share_of_atoms": 0.5, "formation_energy_eV_per_atom": -0.936, "structure_is_from": "our own calculations"}, {"formula": "LaRh2As2", "space_group": "P4/nmm", "share_of_atoms": 0.5, "formation_energy_eV_per_atom": -1.066, "structure_is_from": "the Materials Project"}], "energy_above_that_mixture_meV_per_atom": -9}, "notes_on_the_results": {"notes": ["The hull is built from a list of measured and predicted phases of these elements, in the same method. Most of those were relaxed by a learned potential and then loosely by DFT, which in a few left the potential's cell as it was. Where a further search of such a phase's structure and magnetic order ended lower and lowers the hull, that result counts.", "Through its 8 As, La shares faces with 4 La and 5 Ni, edges with 4 La and 4 Rh, and corners with 4 La, 4 Ni and 8 Rh. Through its 5 As, Ni shares faces with 5 La, edges with 4 Ni, and corners with 4 La, 4 Ni (Ni–As–Ni 126°) and 4 Rh. Through its 4 As, Rh shares edges with 4 La and 4 Rh, and corners with 8 La, 4 Ni and 4 Rh (Rh–As–Rh 114°).", "The relaxed crystal is itself among the listed phases, one from OQMD.", "The magnetic order is undecided, since the lowest states are too close to rank with confidence. DFT often gives a metal weak moments that the real one lacks, so this one's may not be real.", "In its magnetic order, a distortion strains the crystal by up to 0.3%, which is averaged out in the structure that is given.", "It has no gap, as the valence and conduction bands overlap, by at least 0.44 eV."]}, "run_times": {"relaxation_and_ground_state": ["The learned potential PET-OMat, first guess at the structure, which DFT may not use (10 atoms): 10 s on 4 vCPUs (AMD EPYC).", "r²SCAN single point, 8 runs (10 atoms): from 9 s (192 k-points, light settings) to 48 s (486 k-points, spin-polarised) on 4 vCPUs (AMD EPYC), summing to 3.0 min.", "r²SCAN single point, 9 runs (spin-polarised): from 14 s (20 atoms, 98 k-points, light settings) to 74 s (20 atoms, 128 k-points, light settings) on 16 vCPUs (AMD EPYC), summing to 4.5 min.", "r²SCAN relaxation, 7 runs (spin-polarised): from 23 s (10 atoms, 512 k-points, 5 steps) to 78 s (20 atoms, 256 k-points, 4 steps) on 16 vCPUs (AMD EPYC), summing to 5.3 min.", "r²SCAN single point with band energies, 3 runs (20 atoms, 256 k-points, spin-polarised): from 42 s (bands at 18 k-points) to 77 s (bands at 110 k-points) on 16 vCPUs (AMD EPYC), summing to 2.8 min.", "Together these used 3.5 vCPU-hours."]}}